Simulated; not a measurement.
{"formula": "C10H10CuN6O6", "space_group": "P-1", "property": "orbital make-up of the electronic states", "method": {"name": "r²SCAN+rVV10, with Löwdin's projections of the states", "program": "our DFT code", "known_error": "In our tests on 61 crystals, our DFT code and VASP agreed within 0.05 eV on a centre and 1 point on a share nine times in ten, but another choice of orbitals often changes a share by 10 to 60% of itself, and typically moves a centre by 0.1 eV, or by 0.3 for an early metal's d and 0.7 for a metal's p."}, "notes": ["Our DFT code projects the states on free atoms' orbitals, made orthogonal by Löwdin's method, and our own script averages over energy, so counts and shares are approximate.", "A shell's centre is the mean energy of the middle 80% of its filled states, over all its element's atoms, and its marks are the means around their 10% and 90% points. Its count includes its share of the bonds, so a formally empty shell has one too.", "What a shell has below the lowest energy that is counted, as in the 2s bands of N, O and F, is left out, so its count can be short.", "Energies are from the valence-band top, and states are counted down to −12 eV. A shell may have gaps between its marks, so its centre is a mean and needn't be a level. Weight in a distant band can pull a mark far out, and the centre too.", "The shares of the highest filled and the lowest empty state are means over any states that are degenerate with them. Those within 0.3 eV can differ, since a flatter band nearby can outweigh that state.", "The rest of the states lies in shells that aren't named, such as most elements' outer s, or in no orbital, as between the atoms. Most metals' empty p shells aren't projected on, so their neighbours' counts and shares take in part of that weight.", "The remaining notes are on the crystal's structure and ground state.", "Without a U, the gap in r²SCAN+rVV10 of a compound with moments on an open d shell can be several times too narrow.", "r²SCAN+rVV10 can choose the wrong magnetic order, or give one to a crystal that really has none."], "caution": "The crystal's structure or ground state is in some doubt; see the notes after the results.", "values": {"filled_shells": {"Cu 3d": {"electrons_per_atom": 9.3, "centre_eV": -2.23, "lower_mark_eV": -4.4, "upper_mark_eV": -0.9}, "C 2p": {"electrons_per_atom": 2.6, "centre_eV": -5.3, "lower_mark_eV": -9.2, "upper_mark_eV": -1.9}, "O 2p": {"electrons_per_atom": 4.5, "centre_eV": -3.84, "lower_mark_eV": -8.9, "upper_mark_eV": -1.1}, "N 2p": {"electrons_per_atom": 3.0, "centre_eV": -5.43, "lower_mark_eV": -9.8, "upper_mark_eV": -1.4}, "H 1s": {"electrons_per_atom": 0.7, "centre_eV": -5.55, "lower_mark_eV": -9.8, "upper_mark_eV": -3.5}}, "shares_within_0.3_eV_of_the_valence_band_top_percent": {"O 2p": 45, "Cu 3d": 34, "N 2p": 13, "C 2p": 2, "H 1s": 1, "the rest": 5}, "shares_within_0.3_eV_of_the_conduction_band_bottom_percent": {"Cu 3d": 57, "O 2p": 20, "N 2p": 14, "C 2p": 2, "H 1s": 1, "the rest": 7}, "shares_of_the_highest_filled_state_percent": {"O 2p": 42, "Cu 3d": 28, "N 2p": 21, "C 2p": 3, "H 1s": 1, "the rest": 6}, "shares_of_the_lowest_empty_state_percent": {"Cu 3d": 57, "O 2p": 19, "N 2p": 14, "C 2p": 2, "H 1s": 1, "the rest": 7}, "other_spins_edge_below_the_valence_band_top_eV": 0.22, "other_spins_edge_above_the_conduction_band_bottom_eV": 0.4, "top_and_bottom_have_opposite_spins": true}, "structure": {"cell": {"a": 5.801, "b": 7.088, "c": 9.143, "alpha": 82.81, "beta": 82.81, "gamma": 68.45}, "sites": [["Cu", "1a", 0, 0, 0], ["C", "2i", 0.0056, 0.4301, 0.5678], ["C", "2i", 0.1259, 0.3032, 0.8078], ["C", "2i", 0.1132, 0.824, 0.3067], ["C", "2i", 0.1365, 0.4336, 0.6839], ["C", "2i", 0.2413, 0.9715, 0.304], ["O", "2i", 0.1574, 0.7496, 0.8936], ["O", "2i", 0.4584, 0.8267, 0.9566], ["O", "2i", 0.4597, 0.4386, 0.1657], ["N", "2i", -0.0038, 0.8256, 0.1873], ["N", "2i", 0.1169, 0.6982, 0.4273], ["N", "2i", 0.3942, 0.7094, 0.8944], ["H", "2i", 0.1039, 0.1215, 0.3256], ["H", "2i", 0.2171, 0.2998, 0.9053], ["H", "2i", 0.2391, 0.5341, 0.6796], ["H", "2i", 0.3396, 0.9876, 0.1963], ["H", "2i", 0.37, 0.9222, 0.3901]], "relaxed_in": "r²SCAN+rVV10", "starting_structure": "a measured one from the Crystallography Open Database"}, "ground_state": {"method": "r²SCAN+rVV10", "program": "our DFT code", "energy_above_hull_meV_per_atom": 442, "magnetic_order": "ferromagnetic", "kind_of_order_is_decided_in_this_method": false}, "notes_on_the_results": {"notes": ["The remaining notes are on the crystal's structure and ground state.", "Its volume ends 11% smaller than in the measured structure from which it began. The calculation leaves out thermal and zero-point expansion.", "The magnetic order is undecided, since the lowest states are too close to rank with confidence."]}, "run_times": {"this_property": ["Our DFT code, r²SCAN+rVV10 single point with density of states (33 atoms, 60 k-points, 594-point k-mesh for the density of states, spin-polarised): 3.1 min on 16 vCPUs (AMD EPYC)."]}}